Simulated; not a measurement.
{"formula": "Fr2PtH2", "space_group": "I4/mmm", "property": "band gap", "method": {"name": "HSE06, without phonons or spin–orbit coupling, but for the values that name the coupling", "program": "dft", "known_error": "In our tests on nine compounds of Pd, Pt or Ir without moments, none an oxide, fluoride or chloride, HSE06 missed the measured gap by 0.3 eV on average, either way."}, "notes": ["HSE06's band edges were sought on its k-mesh, at points where the ground state's bands lie at or near their edges, and where its own levels pointed to a narrower gap. So a place that symmetry doesn't fix is usually taken from those bands, and is only rough.", "The change that spin–orbit coupling makes to the gap is from HSE06 made self-consistent with it.", "Coordinates of k are in the reciprocal axes of the conventional cell.", "The remaining notes are on the crystal's structure and ground state.", "Nearly all the compounds of Fr from which the hull is built are copies of like elements' compounds, so a missing competing phase is likelier than usual."], "structure": {"cell": {"a": 4.442, "c": 13.386}, "sites": [["Fr", "4e", 0, 0, 0.3607], ["Pt", "2a", 0, 0, 0], ["H", "4e", 0, 0, 0.1241]], "relaxed_in": "r²SCAN+rVV10", "starting_structure": "a guess, made by putting other elements into another crystal's structure, with its cell estimated from like compounds, by learned potentials and a fit to DFT's volumes"}, "values": {"band_gap_eV": 2.04, "gap_type": "indirect", "valence_top_at": "zone-boundary point k = (0.5, 0, 0.5)", "conduction_bottom_at": "near k = (0.44, 0, 0)", "least_direct_gap_eV": 2.07, "least_direct_gap_at": "near k = (0.45, 0, 0.04)", "band_gap_with_spin_orbit_eV": 1.79, "gap_type_with_spin_orbit": "indirect, but nearly direct", "least_direct_gap_with_spin_orbit_eV": 1.81}, "ground_state": {"method": "r²SCAN+rVV10", "program": "dft", "energy_above_hull_meV_per_atom": 0, "band_gap_eV": 1.57, "band_gap_with_spin_orbit_eV": 1.24, "magnetic_order": "none"}, "notes_on_the_results": {"notes": ["At their nearest, the two edges' k-points lie 0.25 Å⁻¹ apart."]}, "run_times": {"this_property": ["HSE06 single point with band energies, 2 runs (5 atoms): 6 s (32 k-points, bands at 4 k-points) and 12 s (75 k-points, bands at 6 k-points) on 16 vCPUs (Intel Xeon).", "HSE06+SOC single point with band energies (5 atoms, 32 k-points, bands at 4 k-points): 7.0 min on 16 vCPUs (Intel Xeon).", "Together these used 1.9 vCPU-hours."]}}